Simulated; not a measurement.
{"formula": "NaBiCu2F8", "space_group": "I422", "property": "magnetic ground state among collinear orders", "method": {"name": "r²SCAN+U (U = 3 eV on Cu)", "program": "dft", "known_error": "It can choose the wrong order, or give one to a crystal that really has none, and on three antiferromagnets of divalent Cu in our tests, r²SCAN with a U made the strongest coupling 1.3 to 1.9 times the measured one. Its competing phases and elements may have used any of our builds. Put on one zero, their energies agreed within 0.13 meV per atom in nine of ten, but about one magnetic run in fifty ended in another state."}, "notes": ["The moments are spins alone, and a site's is that within a sphere whose radius is about 0.4 of its atom's shortest bond.", "The values with spin–orbit coupling rest on a further run, with no atom moved and the spins started along c. All the others leave it out.", "In our tests on five chlorides and bromides, the gap in r²SCAN with a U was up to 1.5 eV too narrow. We have tested no fluoride, whose gap may be several eV too narrow.", "Where Cu is beyond divalent, the gap and the moments can be false: r²SCAN with a U gave both to LaCuO₃, whose films are paramagnetic metals (Wang et al., arXiv:2504.07369, 2025)."], "caution": "Some of these results are doubtful; see the notes after them.", "values": {"magnetic_order": "antiferromagnetic", "kind_of_order_is_decided_in_this_method": true, "net_moment_μB_per_formula_unit": 0.0, "site_moments_μB": {"Cu": [0.79, -0.79], "F": [0.05, -0.05]}, "with_spin_orbit": {"sizes_of_spin_moments_μB": {"Cu": 0.79}}, "without_it_on_the_same_k_points": {"sizes_of_spin_moments_μB": {"Cu": 0.79}}, "list_of_orders": [{"order": "the ground state's order (spins opposed in none of the Cu–Cu pairs at 3.83 Å and all at 5.22 Å)", "energy_meV_per_magnetic_atom": -1.0}, {"order": "spins opposed in all of the Cu–Cu pairs at 3.83 Å and none at 5.22 Å", "energy_meV_per_magnetic_atom": -0.6}, {"order": "spins opposed in half of the Cu–Cu pairs at 3.83 Å and all at 5.22 Å", "energy_meV_per_magnetic_atom": -0.6}, {"order": "spins opposed in half of the Cu–Cu pairs at 3.83 Å and half at 5.22 Å", "energy_meV_per_magnetic_atom": -0.5}, {"order": "parallel spins", "energy_meV_per_magnetic_atom": 0}]}, "structure": {"cell": {"a": 5.421, "c": 10.439}, "sites": [["Na", "2a", 0, 0, 0], ["Bi", "2b", 0, 0, 0.5], ["Cu", "4d", 0, 0.5, 0.25], ["F", "16k", 0.1753, 0.3174, 0.6242]], "relaxed_in": "r²SCAN+U (U = 3 eV on Cu)", "starting_structure": "a calculated one, made by putting other elements into a structure from the Materials Project or the Crystallography Open Database and relaxing it with the learned potential PET-OMat"}, "ground_state": {"method": "r²SCAN+U", "program": "dft", "energy_above_hull_meV_per_atom": 0}, "notes_on_the_results": {"notes": ["By their coarse meshes of k-points, the list's energies can be several meV off.", "Spins are parallel out to 3.83 Å, and opposed in all of the Cu–Cu pairs at 5.22 Å and in none at 5.42 Å. The spins form alternating (001) layers, 5.2 Å apart.", "This is the lowest state found from eight collinear starts. The list's distances and energies, per Cu, are from rougher runs with fewer k-points, on the structure relaxed from parallel spins. With the full k-points, and relaxed only where that promised a gain, this state lies 1.0 meV per Cu below parallel spins. Relaxing this order promised next to no gain, so its structure is the one to which the parallel start relaxed. The list leaves out further states, from −0.4 up.", "The electrons with a U may settle in several states, and this is the lowest that a search found in this cell."]}}